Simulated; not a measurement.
{"formula": "LaNiPdGa2", "space_group": "P4/nmm", "property": "orbital make-up of the electronic states", "method": {"name": "r²SCAN, with Löwdin's projections of the states", "program": "our DFT code", "known_error": "In our tests on 61 crystals, our DFT code and VASP agreed within 0.05 eV on a centre and 1 point on a share nine times in ten, but another choice of orbitals often changes a share by 10 to 60% of itself, and typically moves a centre by 0.1 eV, or by 0.3 for an early metal's d and 0.7 for a metal's p."}, "notes": ["Our DFT code projects the states on free atoms' orbitals, made orthogonal by Löwdin's method, and our own script averages over energy, so counts and shares are approximate.", "A shell's centre is the mean energy of the middle 80% of its filled states, over all its element's atoms, and its marks are the means around their 10% and 90% points. Its count includes its share of the bonds, so a formally empty shell has one too.", "Energies are from the Fermi level, and states are counted down to −12 eV, or −17 for La 5d, Ga 4s and Ga 4p. A shell may have gaps between its marks, so its centre is a mean and needn't be a level. Weight in a distant band can pull a mark far out, and the centre too.", "Densities of states are of both spins, and are converged to about 5%, except beside narrow peaks and in dips. Those at the Fermi level are averaged over about 0.1 eV, so beside a steep edge they take in its tail.", "The rest of the states lies in shells that aren't named, such as most elements' outer s, or in no orbital, as between the atoms. Most metals' empty p shells aren't projected on, so their neighbours' counts and shares take in part of that weight.", "The d shell of La is wide enough to take in part of the neighbours' states, so its weight in the filled states and at the Fermi level can be too high.", "The f shell of La is empty in the free atom, so its count is mixed in from other states, and its weight in the filled states and at the Fermi level depends much on the projection."], "values": {"filled_shells": {"La 5d": {"electrons_per_atom": 2.1, "centre_eV": -2.6, "lower_mark_eV": -6.9, "upper_mark_eV": -0.3}, "La 4f": {"electrons_per_atom": 0.2, "centre_eV": -1.8, "lower_mark_eV": -4.6, "upper_mark_eV": -0.2}, "Ni 3d": {"electrons_per_atom": 8.9, "centre_eV": -1.85, "lower_mark_eV": -2.8, "upper_mark_eV": -0.9}, "Pd 4d": {"electrons_per_atom": 9.2, "centre_eV": -3.55, "lower_mark_eV": -4.8, "upper_mark_eV": -2.3}, "Ga 4s": {"electrons_per_atom": 1.2, "centre_eV": -6.64, "lower_mark_eV": -8.4, "upper_mark_eV": -2.0}, "Ga 4p": {"electrons_per_atom": 2.1, "centre_eV": -2.7, "lower_mark_eV": -5.7, "upper_mark_eV": -0.4}}, "states_at_the_fermi_level_per_eV_per_atom": 0.63, "mean_states_per_eV_per_atom_in_ranges_from_the_fermi_level": {"−1.5 to 0 eV": 0.66, "−0.3 to 0 eV": 0.6, "0 to 0.3 eV": 0.71, "0 to 1.5 eV": 0.54}, "shares_at_the_fermi_level_percent": {"Ga 4p": 37, "La 5d": 26, "Ni 3d": 19, "Pd 4d": 6, "Ga 4s": 3, "La 4f": 3, "the rest": 6}, "states_at_the_fermi_level_per_eV_per_atom_of_its_element": {"La 5d": 0.82, "La 4f": 0.088, "Ni 3d": 0.59, "Pd 4d": 0.19, "Ga 4s": 0.051, "Ga 4p": 0.58}}, "structure": {"origin_choice": 2, "cell": {"a": 4.343, "c": 9.835}, "sites": [["La", "2c", 0.25, 0.25, 0.2386], ["Ni", "2a", 0.75, 0.25, 0], ["Pd", "2c", 0.25, 0.25, 0.6365], ["Ga", "2b", 0.75, 0.25, 0.5], ["Ga", "2c", 0.25, 0.25, 0.8948]], "relaxed_in": "r²SCAN", "starting_structure": "a calculated one from the Open Quantum Materials Database"}, "ground_state": {"method": "r²SCAN", "program": "our DFT code", "energy_above_hull_meV_per_atom": 14, "magnetic_order": "none"}, "notes_on_the_results": {"notes": ["Within 1.5 eV of the Fermi level the density of states, per eV and atom and averaged over about 0.1 eV, is highest (1.65) at the lower end of that range. Within 1.5 eV of the Fermi level it is lowest (0.38) at +1.35 eV.", "The remaining notes are on the crystal's structure and ground state.", "Another structure of this formula, one built by analogy with a form of LaPdPtGa₂, in space group P4/nmm too but with its atoms arranged differently, lies 8 meV per atom below the crystal."]}, "run_times": {"this_property": ["Our DFT code, r²SCAN single point with density of states (10 atoms, 256 k-points, 1,575-point k-mesh for the density of states): 23 s on 16 vCPUs (Intel Xeon)."]}}